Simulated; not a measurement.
{"formula": "ZrO2", "space_group": "Pca2_1", "property": "a dopant's or impurity's charge states, levels and formation energy", "of": {"defect": "interstitial F"}, "series": ["Guests between the atoms in ZrO2 (Pca2_1)", "F between the atoms in different crystals"], "results": {"r²SCAN": {"method": {"name": "r²SCAN supercell at one k-point, searched from several starting structures in PBEsol, corrected for its size, and set against HSE06's band edges, with the energies of the states that are stable or nearly so from a larger supercell of 192 atoms", "program": "VASP 6.6.1 for the supercells and the alignment of the band edges, and our DFT code for the host's permittivities, gap in HSE06 and competing phases, with our own scripts for the search, the relaxations and the size correction", "known_error": "As it's run here, against 10 measured levels of interstitials (all in Si or Ge), this method was 0.08 eV off on average, or 7% of the gap (18% at worst), where guessing mid-gap is 27% off. Any that it didn't find in the gap (2) count as at its edge. That passed our mark. The tests of the method as it's run here weren't blind: the calculation, and our rules for which values count, were refined after results on those cases had been seen, though nothing was fitted to them. Formation energies were checked only for 8 interstitial 3d metals in Si, and were 0.43 eV (16%) from measured ones on average, and mostly too low.", "formation_energies": "They are VASP's, all raised by 0.03 eV, which is our DFT code's difference from it on single points at a charge of −1, each with its own elements. That is because VASP's PAW files here are lighter."}, "values": {"host_band_gap_in_HSE06_eV": 5.5, "stable_charges": [1, -1], "further_charges_may_be_stable": true, "transition_levels": [{"charges": "+1/-1", "above_valence_band_eV": 1.73, "below_conduction_band_eV": 3.77}], "formation_energy_with_fermi_level_at_valence_band_top_eV": {"+1": 0.45, "0": 2.55, "-1": 3.91}, "formation_energy_with_fermi_level_in_mid_gap_eV": 1.16, "growth_for_these_energies": {"favours_the_defect": "most", "chemical_potentials_from_elements_at_0_K_eV": {"F": -2.82}, "in_equilibrium_with": ["O₂ gas at 1000 K and 1 bar", "solid ZrF₄ from the Materials Project"]}, "capture_of_a_carrier": {"charge_before": 0, "captures": "electron", "zero_phonon_line_eV": 4.14, "relaxation_energy_eV": 1.59, "mean_phonon_energy_meV": 61, "huang_rhys_factor": null, "classical_barrier_to_nonradiative_capture_eV": 1.03, "emission_peak_if_radiative_eV": 2.55, "emission_width_at_300_K_eV": 0.81}}, "bader_charges": {"method": "Bader's partition of r²SCAN's density in our DFT code, on VASP's structures and spins, in units of e. They are usually much smaller than formal charges.", "by_the_cell's_charge": {"+2": {"guest": -0.81, "nearest_neighbours": [{"element": "Zr", "count": 3, "mean_charge": 2.71, "in_the_perfect_crystal": 2.69}, {"element": "O", "count": 2, "mean_charge": -0.93, "in_the_perfect_crystal": -1.35}]}, "+1": {"guest": -0.8, "nearest_neighbours": [{"element": "Zr", "count": 3, "mean_charge": 2.7, "in_the_perfect_crystal": 2.69}, {"element": "O", "count": 3, "mean_charge": -1.14, "in_the_perfect_crystal": -1.34}]}, "−1": {"guest": -0.79, "nearest_neighbours": [{"element": "Zr", "count": 3, "mean_charge": 2.7, "in_the_perfect_crystal": 2.69}, {"element": "O", "count": 7, "mean_charge": -1.34, "in_the_perfect_crystal": -1.35}]}}}, "second_code": {"method": "Our DFT code repeated the stable states in r²SCAN as single points on VASP's structures and spins, with its own PAW files and its own energies of the elements. It then searched each for a lower electronic state, with the spin free and the atoms held. The structures, the band edges, any change in a larger supercell and any hydrogen-like estimate are taken from the first calculation, so those aren't checked.", "levels_above_valence_band": {"(+1/−1)": {"VASP_eV": 1.73, "dft_eV": 1.76, "difference_as_percent_of_the_gap": 0.5}}, "formation_energy_from_the_elements_in_mid_gap": {"VASP_eV": -1.69, "dft_eV": -1.66, "difference_as_percent": 1.8}, "search_by_charge": {"+2": "It found no state more than 0.05 eV lower.", "+1": "It found no state more than 0.05 eV lower.", "−1": "It found no state more than 0.05 eV lower."}}}, "HSE06": {"method": {"name": "HSE06 supercell at one k-point, with the atoms relaxed from where r²SCAN left them after a search in PBEsol, and corrected for its size, with r²SCAN's changes of energy in a larger supercell of 192 atoms", "program": "Our DFT code, after the semilocal runs in VASP 6.6.1, with our own scripts for the search, the relaxations and the size correction", "known_error": "As it's run here, against 9 measured levels of interstitials (all in Si or Ge), this method was 0.13 eV off on average, or 12% of the gap (28% at worst), where guessing mid-gap is 26% off. Any that it didn't find in the gap (2) count as at its edge. That missed our pass mark, since it lacked over a fifth of the levels. It gave no value for 1 more. The tests of the method as it's run here weren't blind: the calculation, and our rules for which values count, were refined after results on those cases had been seen, though nothing was fitted to them."}, "values": {"host_band_gap_eV": 5.53, "stable_charges": [1, -1], "further_charges_may_be_stable": true, "transition_levels": [{"charges": "+1/-1", "above_valence_band_eV": 1.9, "below_conduction_band_eV": 3.63}]}}, "DD-RSH-CAM": {"method": {"name": "DD-RSH-CAM supercell at one k-point, with the atoms relaxed from where r²SCAN left them after a search in PBEsol, and corrected for its size, with r²SCAN's changes of energy in a larger supercell of 192 atoms", "program": "Our DFT code, after the semilocal runs in VASP 6.6.1, with our own scripts for the search, the relaxations and the size correction", "known_error": "As it's run here, against 9 measured levels of interstitials (all in Si or Ge), this method was 0.23 eV off on average, or 20% of the gap (54% at worst), and mostly too high, where guessing mid-gap is 26% off. Any that it didn't find in the gap (2) count as at its edge. That missed our pass mark, since it lacked over a fifth of the levels. It gave no value for 1 more. The tests of the method as it's run here weren't blind: the calculation, and our rules for which values count, were refined after results on those cases had been seen, though nothing was fitted to them."}, "values": {"host_band_gap_eV": 6.48, "stable_charges": [1, -1], "further_charges_may_be_stable": true, "transition_levels": [{"charges": "+1/-1", "above_valence_band_eV": 2.57, "below_conduction_band_eV": 3.9}]}}}, "agreement": "The functionals r²SCAN, HSE06 and DD-RSH-CAM agree that this defect can turn positive (a donor level) or negative (an acceptor level), and that it is stable at a charge of +1 and −1. A level counts here however deep it is, and needn't dope the crystal. Further charges may be stable in each. The one level that can be compared is (+1/−1): r²SCAN, HSE06 and DD-RSH-CAM put it 31%, 34% and 40% of the way up their gaps, and differ by 9% of the gap. These results aren't independent: the hybrids start from r²SCAN's structures and spins, or from each other's, and try no other charge, and r²SCAN takes HSE06's band edges.", "formation_energy_from_the_elements_in_mid_gap": {"about": "The guest comes from its element at 0 K, and any atom that it replaces returns to its own, so no compound limits their chemical potentials. The Fermi level is in the middle of HSE06's gap, and each method has its own lowest charge there. The elements have r²SCAN's structures and magnetic orders in each method, but for weak moments and moves worth under 0.05 eV, and any change that r²SCAN found in a larger supercell is added in each. Unless it's noted otherwise, the r²SCAN and rev-vdW-DF2 values are VASP's, shifted by our DFT code's difference from it on single points in r²SCAN. The HSE06 value comes from the same code and supercells as its levels, with no dispersion forces. The rev-vdW-DF2 value comes from single points in VASP on r²SCAN's structures and spins, at each charge within 0.5 eV of the lowest in r²SCAN. HSE06's and rev-vdW-DF2's formation energies haven't been checked against measurements.", "r²SCAN": {"program": "VASP, shifted towards our DFT code", "charge": -1, "energy_eV": -1.66}, "HSE06": {"program": "our DFT code", "charge": -1, "energy_eV": -1.35, "by_charge_with_fermi_level_at_valence_band_top_eV": {"+1": -2.38, "−1": 1.41}}, "rev-vdW-DF2": {"program": "VASP, shifted towards our DFT code", "charge": -1, "energy_eV": -1.66}, "agreement": {"on_the_sign": "they agree", "spread_eV": 0.31, "spread_as_percent_of_the_mean_size": 20}}, "explaining_quantities": {"about": "These are for the first supercell, and the charges that came out stable, except those whose energy is only an estimate. Each functional relaxes from the last one's structure, and stops once it's predicted to gain under 8 meV more (16 in r²SCAN, after its first step), so distances may be a few hundredths of an Å off its own minimum, or still the last one's. One k-point can split bonds that should be equal, by as much as 6% for a soft centre in a narrow gap, and so a splitting of that size doesn't show a real distortion. A guest's move off its site may be false too. Orbitals are Kohn–Sham ones at the supercell's one k-point, which misses the band edges, and count from that functional's own valence-band top with no correction for the cell's charge, so they aren't transition levels. The nearest atoms needn't all be bonded.", "host_band_edges_on_r²SCAN's_structure_with_the_mean_potentials_aligned": {"r²SCAN": {"valence_band_top_eV": 0.0, "conduction_band_bottom_eV": 4.39}, "HSE06": {"valence_band_top_eV": -0.73, "conduction_band_bottom_eV": 4.77}}, "host_static_permittivity_in_r²SCAN_principal_values": [21.9, 27.6, 28.1], "r²SCAN": {"moments_and_shares": "within VASP's atomic spheres", "by_charge": {"+2": {"is_settled": false, "nearest_atoms_Å": {"Zr": [2.18, 2.25, 2.36], "O": [2.49, 2.52, 2.68]}, "largest_move_of_a_host_atom_Å": 2.37, "the_cell's_moment_μB": 1, "moment_on_the_guest_μB": 0.0, "highest_filled_orbital": {"eV": -0.11, "percent_on_the_guest": 0}, "lowest_empty_orbital": {"eV": 0.32, "percent_on_the_guest": 0}}, "+1": {"no_atom_moved_in_this_functional": true, "nearest_atoms_Å": {"Zr": [2.15, 2.24, 2.44], "O": [2.41, 2.52, 2.61, 2.68]}, "largest_move_of_a_host_atom_Å": 2.12, "the_cell's_moment_μB": 0, "highest_filled_orbital": {"eV": 0.0, "percent_on_the_guest": 0}, "lowest_empty_orbital": {"eV": 4.35, "percent_on_the_guest": 0}}, "-1": {"no_atom_moved_in_this_functional": true, "nearest_atoms_Å": {"Zr": [2.17, 2.28, 2.32], "O": [2.22, 2.34, 2.36, 2.4, 2.42, 2.61, 2.62, 2.71]}, "largest_move_of_a_host_atom_Å": 0.85, "the_cell's_moment_μB": 0, "highest_filled_orbital": {"eV": -0.12, "percent_on_the_guest": 0}, "lowest_empty_orbital": {"eV": 4.42, "percent_on_the_guest": 0}}}}, "HSE06": {"moments_and_shares": "Hirshfeld's and Voronoi's, in our DFT code", "by_charge": {"+3": {"is_settled": false, "nearest_atoms_Å": {"Zr": [2.14, 2.16], "O": [2.22, 2.51, 2.6, 2.6]}, "largest_move_of_a_host_atom_Å": 1.85, "the_cell's_moment_μB": 0, "highest_filled_orbital": {"eV": -0.12, "percent_on_the_guest": 0}, "lowest_empty_orbital": {"eV": 4.69, "percent_on_the_guest": 1}}, "+2": {"is_settled": false, "nearest_atoms_Å": {"Zr": [2.19, 2.25, 2.36], "O": [2.5, 2.53, 2.68, 2.72]}, "largest_move_of_a_host_atom_Å": 2.37, "the_cell's_moment_μB": 1, "moment_on_the_guest_μB": 0.0, "highest_filled_orbital": {"eV": -0.12, "percent_on_the_guest": 0}, "lowest_empty_orbital": {"eV": 1.88, "percent_on_the_guest": 0}}, "+1": {"nearest_atoms_Å": {"Zr": [2.14, 2.24, 2.43], "O": [2.39, 2.53, 2.61]}, "largest_move_of_a_host_atom_Å": 2.12, "the_cell's_moment_μB": 0, "highest_filled_orbital": {"eV": -0.04, "percent_on_the_guest": 0}, "lowest_empty_orbital": {"eV": 5.5, "percent_on_the_guest": 0}}, "-1": {"nearest_atoms_Å": {"Zr": [2.17, 2.28, 2.32], "O": [2.22, 2.34, 2.36, 2.41, 2.42, 2.6, 2.62, 2.7]}, "largest_move_of_a_host_atom_Å": 0.83, "the_cell's_moment_μB": 0, "highest_filled_orbital": {"eV": -0.14, "percent_on_the_guest": 0}, "lowest_empty_orbital": {"eV": 5.55, "percent_on_the_guest": 0}}}}, "DD-RSH-CAM": {"moments_and_shares": "Hirshfeld's and Voronoi's, in our DFT code", "by_charge": {"+3": {"is_settled": false, "nearest_atoms_Å": {"Zr": [2.13, 2.15], "O": [2.22, 2.5, 2.6, 2.61]}, "largest_move_of_a_host_atom_Å": 1.85, "the_cell's_moment_μB": 0, "highest_filled_orbital": {"eV": -0.11, "percent_on_the_guest": 0}, "lowest_empty_orbital": {"eV": 6.0, "percent_on_the_guest": 1}}, "+2": {"is_settled": false, "nearest_atoms_Å": {"Zr": [2.19, 2.26, 2.33], "O": [2.5, 2.52, 2.67, 2.72]}, "largest_move_of_a_host_atom_Å": 2.38, "the_cell's_moment_μB": 1, "moment_on_the_guest_μB": 0.0, "highest_filled_orbital": {"eV": -0.11, "percent_on_the_guest": 0}, "lowest_empty_orbital": {"eV": 3.24, "percent_on_the_guest": 1}}, "+1": {"nearest_atoms_Å": {"Zr": [2.13, 2.25, 2.41], "O": [2.38, 2.52, 2.6]}, "largest_move_of_a_host_atom_Å": 2.1, "the_cell's_moment_μB": 0, "highest_filled_orbital": {"eV": -0.07, "percent_on_the_guest": 0}, "lowest_empty_orbital": {"eV": 6.45, "percent_on_the_guest": 0}}, "-1": {"nearest_atoms_Å": {"Zr": [2.18, 2.28, 2.31], "O": [2.23, 2.33, 2.34, 2.39, 2.43, 2.6, 2.6, 2.7]}, "largest_move_of_a_host_atom_Å": 0.8, "the_cell's_moment_μB": 0, "highest_filled_orbital": {"eV": -0.14, "percent_on_the_guest": 0}, "lowest_empty_orbital": {"eV": 6.52, "percent_on_the_guest": 0}}}}}, "structure": {"host": {"relaxed_in": "r²SCAN", "relaxed_by": "our DFT code", "cell": {"a": 5.286, "b": 5.072, "c": 5.097}, "sites": [["Zr", "4a", 0.0306, 0.2335, 0], ["O", "4a", 0.1342, 0.4323, 0.3583], ["O", "4a", 0.2294, 0.9637, 0.7512]], "starting_structure": "a calculated one from the Materials Project"}, "defect_in_r²SCAN": {"supercell_vectors_Å": [[10.572, 0.0, 0.0], [5.286, -10.144, 0.0], [5.286, 0.0, -10.195]], "the_16_nearest_atoms_from_the_guest_by_charge_Å": {"+2, not settled": [["Zr", 0.91, 1.89, 0.6], ["Zr", -1.92, -0.99, 0.62], ["Zr", 0.44, -1.2, -1.98], ["O", 1.31, 0.8, -1.96], ["O", -0.79, -2.29, -0.7], ["O", -1.27, 0.07, 2.36], ["O", -2.63, 0.74, -0.16], ["O", 1.87, -1.93, -0.67], ["O", 2.65, 0.83, -0.05], ["O", 1.36, 0.79, 2.39], ["O", -0.69, 2.69, -0.72], ["O", -1.24, -0.01, -2.62], ["O", -0.56, -2.29, 1.84], ["Zr", 0.5, -0.92, 3.12], ["O", -0.53, 2.79, 1.84], ["O", 2.1, -1.91, 1.87]], "+1": [["Zr", -0.83, -1.91, 0.51], ["Zr", 1.96, 0.96, 0.49], ["O", 1.23, -0.06, -2.07], ["Zr", -0.59, 1.04, -2.12], ["O", 0.78, 2.25, -0.81], ["O", -2.48, -0.77, -0.29], ["O", 1.37, -0.06, 2.31], ["O", -1.3, -0.79, 2.25], ["O", -1.85, 1.93, -0.81], ["O", 2.72, -0.83, -0.15], ["O", 0.63, 2.29, 1.72], ["O", 0.78, -2.76, -0.77], ["Zr", -0.42, 0.9, 2.98], ["O", -1.28, -0.74, -2.79], ["O", -2.01, 1.92, 1.71], ["O", 0.61, -2.78, 1.77]], "-1": [["Zr", 0.05, -0.36, 2.14], ["O", -0.79, 1.14, -1.73], ["Zr", -2.23, -0.35, -0.34], ["Zr", 0.34, 2.26, -0.38], ["O", 0.9, 1.46, 1.6], ["O", -1.06, -1.88, 0.95], ["O", 1.71, -1.43, 0.89], ["O", -1.79, 0.62, 1.51], ["O", 1.43, -1.34, -1.72], ["O", -1.19, -1.63, -1.67], ["O", 2.09, 1.3, -1.12], ["Zr", 0.38, -2.68, -0.4], ["Zr", 0.02, -0.33, -3.03], ["Zr", 3.02, -0.39, -0.41], ["O", -1.02, 3.31, 0.87], ["O", -3.19, 1.31, -1.03]]}}}, "notes": {"on all the methods": ["Charges from +3 to −1 were calculated, in a supercell of 96 atoms whose images lie 10.6 Å apart. There, at one mean-value k-point, away from Γ, VASP relaxed 88 defect structures with PBEsol, and then, with r²SCAN, the best at each charge that the defect held. A relaxation stops, often at its first step in the second functional, once it is predicted to gain under 4 meV more in the first or 8 meV in the second (16 after its first step), and that gain is counted. One that runs out of steps may have up to 50 meV left. The size correction (after Kumagai and Oba) uses a static permittivity of 22 to 28 by axis. Of the structures in PBEsol, 48 began from random places, at charges of +2, +1, 0 and −1, and seven of these came to no usable end. Where PBEsol left other forms near the best there, the lowest few were relaxed in r²SCAN too. Last, five in PBEsol began from the best structure of a nearby charge. That stage, with its finds carried to nearby charges, lowered the first supercell's own state by 0.15 eV at +1. Since the first supercell's size can decide between close structures, one more of them, at a charge of +2, was relaxed in r²SCAN in a larger one too. No clearly lower state came of that.", "Only its likeliest places and some random ones were calculated, so a lower one may have been missed.", "A guest that takes a host atom's site, and leaves that atom between the others, can count as this defect too, but the search often misses such forms. The values aren't compared with those of the two as separate defects, which may cost less.", "Only the nearest neighbours are listed, so longer bonds may be left out.", "Every value leaves out spin–orbit coupling, which in r²SCAN hardly changes the host's gap.", "The host was relaxed with its symmetry kept. On a coarser k-mesh that both codes took, VASP's gap with the supercell's PAW files differs from our DFT code's in HSE06 by +0.004 eV (+0.1%), and in DD-RSH-CAM by +0.013 eV (+0.2%).", "DD-RSH-CAM's share of exact exchange comes from the electronic permittivity in r²SCAN, and wasn't made self-consistent. Fitted to the screening in the random-phase approximation on r²SCAN's bands, its inverse range is 1.49 Å⁻¹.", "The search can still miss a lower structure. In 91 settled defects of a random sample, twelve further random starting structures at each charge that they held lowered the least energy at some Fermi level by over 0.1 eV in 11, in r²SCAN's first supercell. The median of those falls was 0.4 eV (17% of the gap), and the largest 1.9 eV. Counting unstable charges too, 27 of 424 states fell by over 0.1 eV. This record's values include no such further random structures.", "At a charge of +1, the stage with random starts replaced the search's earlier state, for a gain of under 0.5 eV. That earlier state didn't go on to any larger supercell or hybrid, where it could be the lower. ", "To scale any error here, 0.1 eV is 1.8% of this crystal's gap in HSE06. The tests and other runs of ours that the methods' notes cite mostly used earlier builds of the programs."], "on r²SCAN": ["Aligned by the mean electrostatic potential, HSE06's valence-band top lies 0.73 eV below r²SCAN's, and its conduction-band bottom 0.38 eV above r²SCAN's, whose gap is 4.39 eV with the supercell's settings. Unless it is said below, a deep level stays put while those edges move, so its depth changes by that edge's shift.", "With r²SCAN, VASP also relaxed the states that are stable or nearly so in a larger supercell, of 192 atoms whose images lie 14.4 Å apart, and corrected them likewise. That changed their energies by +0.08 eV at +2, −0.03 eV at +1, −0.06 eV at 0 and −0.01 eV at −1. The results include those changes, while the structures and the relaxation that follows a capture are the first cell's. Any other charge takes the change of the nearest one that was repeated. Counting from the valence-band top, the first cell alone gave (+2/+1) at 0.79 eV; (+1/−1) at 1.72 eV. Not all of that is settled. A still larger cell might move (+2/+1) by up to as much again, either way.", "The level (+1/−1) takes more than one electron at once (negative U), and there the charge 0 lies 0.37 eV higher.", "At a charge of −1, it has 3 Zr at 2.17 to 2.32 Å and 7 O at 2.22 to 2.62 Å, and one O atom has moved 0.8 Å away from it. At a charge of +1, it has 3 Zr at 2.15 to 2.44 Å and 3 O at 2.41 to 2.61 Å, and one O atom has moved 2.1 Å away from it, and two O have formed a bond of 1.45 Å. At a charge of +2, with one unpaired electron and 60% of the atoms' spin on two O, it has 3 Zr at 2.18 to 2.36 Å and 2 O at 2.49 to 2.52 Å, and one O atom has moved 2.4 Å away from it, and two O have formed a bond of 1.39 Å.", "From its element at 0 K, whatever else that would form, it costs 2.82 eV less.", "At a charge of 0 the defect can capture an electron from the conduction-band bottom, which frees 4.14 eV. The atoms then move, by 9.0 amu^½ Å in mass-weighted distance, and give 1.59 eV to phonons, so the emission peaks at 2.55 eV. Of that relaxation, 0.31 eV is the correction for the cell's size, mostly for the ions' polarisation beyond it. The motion and its forces are only those within the cell. By the forces that set off that motion, the phonons' mean energy is 61 meV. That makes the band 0.73 eV wide at half its height in the cold, and 0.81 eV at 300 K. The two states' parabolas cross 1.0 eV up, which is the classical barrier to capture without light. Any error in HSE06's gap passes into these energies. This capture is at the level (0/−1), 1.36 eV above the valence-band top and 4.14 eV below the conduction-band bottom. That isn't among the levels above, since the state at a charge of 0 misses being stable by 0.37 eV where it comes nearest. In that state, with one unpaired electron and 87% of the atoms' spin on two O, it has 3 Zr at 2.14 to 2.49 Å and 4 O at 2.27 to 2.43 Å, and one O atom has moved 1.2 Å away from it. Stiff modes rule the phonons' mean energy, and far softer ones the atoms' motion, so that Huang–Rhys factor can't be trusted. The electron is taken from its band's edge, though by this method it first traps itself in this crystal, by perhaps 0.28 eV, which would lower the zero-phonon line by as much. In our tests of an earlier version of this method in GaN, emission peaks were 0.15 to 0.9 eV too low, or 4 to 26% of its gap.", "At a charge of +2 the last hole lies on the host, is repelled by the defect, and is bound by less than the valence-band top moves from r²SCAN to HSE06, so that charge isn't counted. Whether a charge more positive than +1 is stable isn't known, since that turns on an energy that this method can't give.", "These numbers aren't settled, and are only for information. With the Fermi level at the valence-band top, the formation energy came out at 0.93 eV at a charge of +3 and −0.23 eV at +2. Counted from the valence-band top, the runs put the level (+2/+1) at 0.68 eV.", "F₂ and O₂ are taken as no richer than at 1000 K and 1 bar, and all else is at 0 K. With the Fermi level less than 1.59 eV below the conduction-band bottom its energy is below zero, so it would form until it had pushed the Fermi level back.", "HSE06 often makes so wide a gap too narrow, by a few tenths of an eV or, in the widest, by over 2 eV, so levels may lie further from one edge or both than is given, and one just inside the true gap may be missed. The edges' error also passes into the formation energies of charged states, and of those with a shallow or localised carrier.", "The chemical potentials rest on energies at 0 K in r²SCAN, by our DFT code, of the elements, the host and any competing phases, each relaxed within its symmetry and searched for lower magnetic states in small cells. Those phases were picked from lists of known and predicted crystals by earlier calculations and learned potentials' estimates, so one may have been missed. Unmeasured cells that seem to be only the host with a little of the guest weren't counted.", "Between the charges +2 and +1 this F's Bader charge changes by only 0.01 e, so the carriers that make that difference probably lie mostly on the host's atoms.", "Between the charges +1 and −1 this F's Bader charge changes by only 0.01 e, so the carriers that make that difference probably lie mostly on the host's atoms.", "At a charge of +2 and +1 it has in effect taken one O's site in the first supercell, so the atom without a site is the host's."], "on HSE06": ["Our DFT code then relaxed the perfect cell and five of the defect's structures in HSE06, on the same lattice. The perfect cell's atoms moved by up to 0.02 Å, which gained 0.05 eV, and the defect's structures were given the same moves beforehand. The valence-band top and the gap of 5.53 eV are HSE06's by our DFT code for the crystal's own cell, whose atoms were relaxed likewise, but on a k-mesh and with its symmetry kept. That widened the gap by 0.03 eV.", "A charge of +3 isn't counted, since its last carriers may belong to the host, and stay near the defect only in so small a cell. But it may be a real state of the defect.", "A charge of +2 isn't counted, since in r²SCAN the last carrier at +2 lies on the host, and is repelled by the defect.", "At each structure's end our DFT code searched for a lower electronic state, with the net spin free. The atoms were held in that search, so it can miss a state that is lower only once they have moved. For the states that count it found none more than 0.03 eV lower.", "With r²SCAN, VASP also relaxed the states that are stable or nearly so in a larger supercell, of 192 atoms whose images lie 14.4 Å apart, and corrected them likewise. That changed their energies by +0.08 eV at +2, −0.03 eV at +1, −0.06 eV at 0 and −0.01 eV at −1. HSE06 wasn't run in that cell, and its energies at those charges are given the same changes. A still larger cell might move a level by up to as much again, either way. Any other charge takes the change of the nearest one that was repeated.", "As the Fermi level rises through the gap, the defect's charge seems to go from +3 to +2, then +1, then −1. (+3/+2) isn't settled, and came out 0.19 eV above the valence-band top and 5.34 eV below the conduction-band bottom. (+2/+1) isn't settled, and came out 0.61 eV above the valence-band top and 4.92 eV below the conduction-band bottom. (+1/−1) lies 1.90 eV above the valence-band top and 3.63 eV below the conduction-band bottom. It takes more than one electron at once (negative U), and there the charge 0 lies 0.55 eV higher.", "Counting from the valence-band top, the study from r²SCAN's energies, in HSE06's gap of 5.50 eV on r²SCAN's structure, has (+2/+1) at 0.68 eV; (+1/−1) at 1.73 eV. Not all of that study's levels are settled.", "At a charge of −1, it has 3 Zr at 2.17 to 2.32 Å and 7 O at 2.22 to 2.62 Å, and one O atom has moved 0.8 Å away from it. At a charge of +1, it has 3 Zr at 2.14 to 2.43 Å and 3 O at 2.39 to 2.61 Å, and one O atom has moved 2.1 Å away from it, and two O have formed a bond of 1.43 Å. At a charge of +2, with one unpaired electron and 84% of the atoms' spin on two O, it has 3 Zr at 2.19 to 2.36 Å and 2 O at 2.50 to 2.53 Å, and one O atom has moved 2.4 Å away from it, and two O have formed a bond of 1.30 Å. At a charge of +3, it has 2 Zr at 2.15 Å and 4 O at 2.22 to 2.60 Å, and one O atom has moved 1.9 Å away from it, and two O have formed a bond of 1.42 Å.", "The defect's own relaxation in HSE06 gained 1.17 eV at +3, 0.21 eV at +2, 0.03 eV at +1, 0.02 eV at 0 and 0.01 eV at −1.", "That near the valence-band top, and at so high a charge, (+3/+2) may not lie in the gap at all, given the error of the correction for the cell's size.", "HSE06 often makes so wide a gap too narrow, by a few tenths of an eV or, in the widest, by over 2 eV, so levels may lie further from one edge or both than is given, and one just inside the true gap may be missed.", "The search can miss holes that are trapped on separate anions, and the hybrid was given a further start for them only where its notes say so, on one choice of atoms. So a state with several holes may lie lower than any here, by some tenths of an eV or more, which would move or add levels on the valence band's side.", "At a charge of +3, +2 and +1 it has in effect taken one O's site in the first supercell, so the atom without a site is the host's."], "on DD-RSH-CAM": ["Our DFT code then relaxed the perfect cell and five of the defect's structures in DD-RSH-CAM, on the same lattice. The perfect cell's atoms moved by up to 0.06 Å, which gained 0.20 eV, and the defect's structures were given the same moves beforehand. The valence-band top and the gap of 6.48 eV are DD-RSH-CAM's by our DFT code for the crystal's own cell, whose atoms were relaxed likewise, but on a k-mesh and with its symmetry kept. That widened the gap by 0.08 eV. DD-RSH-CAM's share of exact exchange falls from 100% at short range to 20% at long range, which is the inverse of the crystal's electronic permittivity, and is half way between at 0.3 Å. Where a band edge is made of d levels whose shell isn't full, DD-RSH-CAM's gap can be far too wide: by 1 to 3 eV in the monoxides from MnO to NiO (Liu et al., 2020, J. Phys.: Condens. Matter 32, 015502). In our tests it is 0.7 eV too wide in TiO₂, whose shell is empty, and in LiCoO₂, whose cobalt has no moment, it is 6.5 eV where HSE06 gives 4.2.", "A charge of +3 isn't counted, since its last carriers may belong to the host, and stay near the defect only in so small a cell. But it may be a real state of the defect.", "A charge of +2 isn't counted, since in r²SCAN the last carrier at +2 lies on the host, and is repelled by the defect.", "At each structure's end our DFT code searched for a lower electronic state, with the net spin free. The atoms were held in that search, so it can miss a state that is lower only once they have moved. For the states that count it found none more than 0.03 eV lower.", "With r²SCAN, VASP also relaxed the states that are stable or nearly so in a larger supercell, of 192 atoms whose images lie 14.4 Å apart, and corrected them likewise. That changed their energies by +0.08 eV at +2, −0.03 eV at +1, −0.06 eV at 0 and −0.01 eV at −1. DD-RSH-CAM wasn't run in that cell, and its energies at those charges are given the same changes. A still larger cell might move a level by up to as much again, either way. Any other charge takes the change of the nearest one that was repeated.", "As the Fermi level rises through the gap, the defect's charge seems to go from +3 to +2, then +1, then −1. (+3/+2) isn't settled, and came out 0.80 eV above the valence-band top and 5.68 eV below the conduction-band bottom. (+2/+1) isn't settled, and came out 1.24 eV above the valence-band top and 5.24 eV below the conduction-band bottom. (+1/−1) lies 2.57 eV above the valence-band top and 3.90 eV below the conduction-band bottom. It takes more than one electron at once (negative U), and there the charge 0 lies 0.50 eV higher.", "Counting from the valence-band top, the study from r²SCAN's energies, in HSE06's gap of 5.5 eV, has (+2/+1) at 0.68 eV; (+1/−1) at 1.73 eV. That puts (+2/+1) 4.81 eV and (+1/−1) 3.77 eV below HSE06's conduction-band bottom. Not all of that study's levels are settled.", "At a charge of −1, it has 3 Zr at 2.18 to 2.31 Å and 7 O at 2.23 to 2.60 Å, and one O atom has moved 0.8 Å away from it. At a charge of +1, it has 3 Zr at 2.13 to 2.41 Å and 2 O at 2.38 to 2.52 Å, and one O atom has moved 2.1 Å away from it, and two O have formed a bond of 1.41 Å. At a charge of +2, with one unpaired electron and 89% of the atoms' spin on two O, it has 3 Zr at 2.19 to 2.33 Å and 3 O at 2.50 to 2.67 Å, and one O atom has moved 2.4 Å away from it, and two O have formed a bond of 1.28 Å. At a charge of +3, it has 2 Zr at 2.14 Å and 3 O at 2.22 to 2.60 Å, and one O atom has moved 1.8 Å away from it, and two O have formed a bond of 1.40 Å.", "The defect's own relaxation in DD-RSH-CAM gained 1.97 eV at +3, 0.44 eV at +2, 0.09 eV at +1, 0.06 eV at 0 and 0.06 eV at −1.", "The following capture's numbers are only for information, and aren't settled, since one of its two states isn't counted as stable. At a charge of 0 the defect can capture an electron from the conduction-band bottom, which frees 4.40 eV. The atoms then move, by 8.9 amu^½ Å in mass-weighted distance, and give 1.91 eV to phonons, so the emission peaks at 2.50 eV. Of that relaxation, 0.32 eV is the correction for the cell's size, mostly for the ions' polarisation beyond it. The motion and its forces are only those within the cell. By the forces that set off that motion, the phonons' mean energy is 66 meV, and so the Huang–Rhys factor is 29. That makes the band 0.84 eV wide at half its height in the cold, and 0.90 eV at 300 K. The two states' parabolas cross 0.82 eV up, which is the classical barrier to capture without light. Any error in DD-RSH-CAM's gap passes into these energies. This capture is at the level (0/−1), 2.08 eV above the valence-band top and 4.40 eV below the conduction-band bottom. That isn't among the levels above, since the state at a charge of 0 misses being stable by 0.50 eV where it comes nearest. In that state, with one unpaired electron and 91% of the atoms' spin on two O, it has 3 Zr at 2.13 to 2.49 Å and 4 O at 2.26 to 2.43 Å, and one O atom has moved 1.3 Å away from it.", "The search can miss holes that are trapped on separate anions, and the hybrid was given a further start for them only where its notes say so, on one choice of atoms. So a state with several holes may lie lower than any here, by some tenths of an eV or more, which would move or add levels on the valence band's side.", "At a charge of +3, +2 and +1 it has in effect taken one O's site in the first supercell, so the atom without a site is the host's."]}, "run_times": ["HSE06 single point, with a search for lower states, in our DFT code (96 atoms): 512 s on 8 vCPUs (AMD EPYC).", "HSE06 relaxation, with a search for lower states, in our DFT code, 7 runs (96 to 97 atoms): 405 to 3,050 s each on 8 vCPUs (AMD EPYC).", "HSE06 band edges of the host in our DFT code (12 atoms): 16 s on 16 vCPUs (AMD EPYC).", "HSE06 relaxation of the host's own cell in our DFT code (12 atoms): 37 s on 8 vCPUs (AMD EPYC).", "HSE06 band edges of the host in our DFT code (12 atoms): 73 s on 8 vCPUs (Intel Xeon).", "DD-RSH-CAM single point, with a search for lower states, in our DFT code, 2 runs (96 to 97 atoms): 309 to 825 s each on 8 vCPUs (AMD EPYC).", "DD-RSH-CAM relaxation, with a search for lower states, in our DFT code, 8 runs (96 to 97 atoms): 855 to 4,533 s each on 8 vCPUs (AMD EPYC, Intel Xeon).", "DD-RSH-CAM band edges of the host in our DFT code (12 atoms): 26 s on 16 vCPUs (AMD EPYC).", "DD-RSH-CAM relaxation of the host's own cell in our DFT code (12 atoms): 79 s on 8 vCPUs (AMD EPYC).", "DD-RSH-CAM band edges of the host in our DFT code (12 atoms): 36 s on 8 vCPUs (AMD EPYC).", "HSE06 single point of a reference in our DFT code (2 atoms): 5 s on 8 vCPUs (AMD EPYC).", "r²SCAN single point, with a search for lower states, in our DFT code, 4 runs (96 to 97 atoms): 60 to 389 s each on 8 vCPUs (AMD EPYC, Intel Xeon).", "r²SCAN single point of a reference in our DFT code (2 atoms): 5 s on 8 vCPUs (AMD EPYC).", "G₀W₀ of the host in our DFT code (12 atoms): 21 s on 16 vCPUs (Intel Xeon).", "G₀W₀ of a doped supercell in our DFT code (97 atoms): 96 s on 16 vCPUs (AMD EPYC)."]}